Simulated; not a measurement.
{"formula": "BiScS2", "space_group": "C2/c", "property": "orbital make-up of the electronic states", "method": {"name": "r²SCAN+rVV10, with Löwdin's projections of the states", "program": "our DFT code", "known_error": "In our tests on 61 crystals, our DFT code and VASP agreed within 0.05 eV on a centre and 1 point on a share nine times in ten, but another choice of orbitals often changes a share by 10 to 60% of itself, and typically moves a centre by 0.1 eV, or by 0.3 for an early metal's d and 0.7 for a metal's p."}, "notes": ["Our DFT code projects the states on free atoms' orbitals, made orthogonal by Löwdin's method, and our own script averages over energy, so counts and shares are approximate.", "A shell's centre is the mean energy of the middle 80% of its filled states, over all its element's atoms, and its marks are the means around their 10% and 90% points. Its count includes its share of the bonds, so a formally empty shell has one too.", "Energies are from the Fermi level, and states are counted down to −17 eV. A shell may have gaps between its marks, so its centre is a mean and needn't be a level. Weight in a distant band can pull a mark far out, and the centre too.", "Densities of states are of both spins, and are converged to about 5%, except beside narrow peaks and in dips. Those at the Fermi level are averaged over about 0.1 eV, so beside a steep edge they take in its tail.", "The rest of the states lies in shells that aren't named, such as most elements' outer s, or in no orbital, as between the atoms. Most metals' empty p shells aren't projected on, so their neighbours' counts and shares take in part of that weight.", "The d shell of Sc is wide enough to take in part of the neighbours' states, so its weight in the filled states and at the Fermi level can be too high.", "These states are calculated without spin–orbit coupling, which would split Bi 6p."], "structure": {"cell": {"a": 16.908, "b": 3.656, "c": 6.368, "beta": 97.27}, "sites": [["Bi", "4e", 0, 0.1845, 0.25], ["Sc", "4c", 0.25, 0.25, 0], ["S", "8f", 0.1648, 0.247, 0.304]], "relaxed_in": "r²SCAN+rVV10", "starting_structure": "a calculated one from the Alexandria database"}, "values": {"filled_shells": {"Bi 6s": {"electrons_per_atom": 1.9, "centre_eV": -10.9, "lower_mark_eV": -13.3, "upper_mark_eV": -6.4}, "Bi 6p": {"electrons_per_atom": 2.7, "centre_eV": -2.94, "lower_mark_eV": null, "upper_mark_eV": -0.7}, "Sc 3d": {"electrons_per_atom": 1.6, "centre_eV": null, "lower_mark_eV": null, "upper_mark_eV": -2.2}, "S 3p": {"electrons_per_atom": 4.8, "centre_eV": -3.3, "lower_mark_eV": -4.9, "upper_mark_eV": -1.9}}, "states_at_the_fermi_level_per_eV_per_atom": 0.13, "mean_states_per_eV_per_atom_in_ranges_from_the_fermi_level": {"−1.5 to 0 eV": 0.19, "−0.3 to 0 eV": 0.13, "0 to 0.3 eV": 0.13, "0 to 1.5 eV": 0.35}, "shares_at_the_fermi_level_percent": {"Bi 6p": 80, "S 3p": 7, "Bi 6s": 5, "Sc 3d": 5, "the rest": 3}, "states_at_the_fermi_level_per_eV_per_atom_of_its_element": {"Bi 6s": 0.026, "Bi 6p": 0.4, "Sc 3d": 0.025, "S 3p": 0.018}}, "ground_state": {"method": "r²SCAN+rVV10", "program": "our DFT code", "energy_above_hull_meV_per_atom": 42, "magnetic_order": "none"}, "notes_on_the_results": {"notes": ["Part of Sc 3d lies far down, among the s bands, which pull its lower mark down to −10.5 eV, and can pull its centre too, which comes out at −3.82 eV, so neither is given as a value.", "Part of Bi 6p lies far down, among the s bands, which pull its lower mark down to −7.8 eV, so that isn't given as a value.", "Within 1.5 eV of the Fermi level the density of states, per eV and atom and averaged over about 0.1 eV, is highest (0.70) at +1.45 eV. Within 1.5 eV of the Fermi level it is lowest (0.12) at −0.35 eV."]}, "run_times": {"this_property": ["Our DFT code, r²SCAN+rVV10 single point with density of states (8 atoms, 600 k-points, 3,564-point k-mesh for the density of states): 40 s on 16 vCPUs (AMD EPYC)."]}}